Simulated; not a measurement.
{"formula": "KCrF4", "space_group": "Cmcm", "property": "magnetic ordering temperature, exchange couplings and magnons", "method": {"name": "r²SCAN+U (U = 1 eV on Cr) fit to collinear orders' energies, with a classical Monte Carlo", "program": "The DFT code and UppASD 6.0.2", "known_error": "On oxides and fluorides with a U it was mostly too low, and came within a quarter of the measured ordering temperature for 7 of 9 in our first test but only 1 of 11 in a second, where it gave 0.1 to 2 times the measured one, and it was far too high for a ferromagnetic iodide."}, "notes": ["The couplings are from the energies of collinear orders, with the relaxed crystal held. 15 runs were made, in cells of up to 24 atoms. The k-meshes have 24 to 48 points.", "The Curie–Weiss temperature is much rougher than an ordering temperature, and can have the wrong sign where couplings compete.", "A coupling's neighbours are the number of such pairs that an atom of its first site has, on average.", "With the same couplings, quantum spins S would have mean-field and Curie–Weiss temperatures (S + 1)/S times as large as these classical ones.", "With a U the couplings and magnons may still be too strong. Classical spins order too low, which can hide that in the temperature.", "The remaining notes are on the crystal's structure and ground state.", "In our tests on five chlorides and bromides, the gap in r²SCAN with a U was up to 1.5 eV too narrow. We have tested no fluoride, whose gap may be several eV too narrow.", "r²SCAN+U can choose the wrong magnetic order, or give one to a crystal that really has none."], "caution": "Some of these results are doubtful; see the notes after them.", "structure": {"cell": {"a": 3.867, "b": 12.294, "c": 7.519}, "sites": [["K", "4c", 0, 0.2697, 0.25], ["Cr", "4a", 0, 0, 0], ["F", "4b", 0, 0.5, 0], ["F", "4c", 0, 0.0374, 0.25], ["F", "8f", 0, 0.1496, 0.5494]], "relaxed_in": "r²SCAN+U (U = 1 eV on Cr)", "starting_structure": "a calculated one from the Open Quantum Materials Database"}, "values": {"neel_temperature_K": 32, "mean_field_temperature_K": 82, "curie_weiss_temperature_K": -82, "model_keeps_the_order": true, "magnon_bandwidth_meV": 14, "fastest_magnon_speed_km_per_s": 7.0, "mean_spins_with_what_they_induce_μB": {"Cr": 3.0}, "chief_couplings": [{"pair": "Cr–Cr", "distance_Å": 3.76, "neighbours": 2, "spins": "opposed", "J_meV": -3.05}, {"pair": "Cr–Cr", "distance_Å": 3.87, "neighbours": 2, "spins": "opposed", "J_meV": -7.61}, {"pair": "Cr–Cr", "distance_Å": 5.39, "neighbours": 4, "spins": "parallel", "J_meV": -0.04}, {"pair": "Cr–Cr", "distance_Å": 6.44, "neighbours": 4, "spins": "half opposed", "J_meV": 0.01}, {"pair": "Cr–Cr", "distance_Å": 7.46, "neighbours": 8, "spins": "half opposed", "J_meV": 0.0}, {"pair": "Cr–Cr", "distance_Å": 7.52, "neighbours": 2, "spins": "parallel", "J_meV": 0.07}]}, "measured": ["Measured on KCrF4 (α, Pnma): Curie-Weiss temperature -75 K (polycrystal, Curie-Weiss fit above 250 K, magnetic susceptibility).", "Measured on KCrF4 (α, Pnma): Néel temperature 4 K (polycrystal, upper of two transitions, second at 2.5 K, magnetic susceptibility)."], "ground_state": {"method": "r²SCAN+U", "program": "dft", "energy_above_hull_meV_per_atom": 0, "magnetic_order": "antiferromagnetic"}, "notes_on_the_results": {"notes": ["They are fitted to E = −Σ J e·e over pairs of unit vectors, so a positive J favours parallel spins. There are 6 couplings, out to 7.5 Å, which take in those of longer bonds. The fit misses the energies by 0.00 meV per spin, where those energies span 21 meV per spin.", "All of one atom's couplings add up to: Cr +21.3 meV. In such a sum each counts as positive where it favours this order. In the model, parallel spins lie 21 meV per spin above this order, with the structure held.", "In the model this order is stable against every small turn, so no spiral, canting or other order lies lower.", "In one direction its order has next to no stiffness, since its layers or chains are hardly coupled or since couplings cancel, and a lone layer or chain of such spins never quite orders. So the Monte Carlo's figure is only an estimate: the temperature at which the order spreads across the finite sample that was simulated, or across one of its layers. Whether and where the real crystal orders would depend on its anisotropy and on quantum fluctuations, which are left out.", "The magnons are from linear spin-wave theory without anisotropy. The long waves' speed in the slowest direction couldn't be settled."]}, "run_times": {"this_property": ["r²SCAN+U single point, 15 runs (spin-polarised): from 11 s (12 atoms, 48 k-points) to 40 s (24 atoms, 24 k-points) on 4 vCPUs (Intel Xeon), summing to 5.8 min.", "UppASD, classical Heisenberg Monte Carlo temperature scan with the model's ground state and spin waves (4 spins and 44 couplings per cell, supercells of some thousands of spins): 29 s on 16 vCPUs (AMD EPYC).", "Together these used 31 vCPU-minutes."]}}